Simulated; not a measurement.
{"formula": "Sr2Mg4Ga3Al", "space_group": "P-4m2", "property": "optical response and colour of a metal", "method": {"name": "r²SCAN", "program": "dft", "known_error": "In our tests on 21 metals, its reflectance near 633 nm missed the measured one by 4 percentage points in the median, but by 19 to 28 in copper, TiN and AuAl₂, and in an earlier test by 38 in VN."}, "notes": ["The spectrum is that of independent particles, without local fields or spin–orbit coupling. The free electrons' damping isn't calculated, but taken as 0.1 eV. The transitions between bands are smeared by 0.1 eV, and their lifetimes, which would smooth peaks and dips, are left out.", "A reflectance is a flat surface's at normal incidence, and the colour is that of its mirror reflection in daylight. They and ε are means over polarisations. The film is free-standing and has that mean ε, and the sunlight is AM1.5G. The sphere is far smaller than the wavelength, and a value for a range is a mean over photon energy. The dip is the lowest clear local minimum from 390 to 750 nm, and its place is only rough.", "The lowest plasmon is taken as the first energy at which ε₁ rises through zero with an ε₂ under 2, or under 5 if that zero is sharp. The strongest peak of energy loss can lie far higher. Over 8 eV ε₁ often grazes zero, so the plasmon can be many eV wide, and another zero could have counted. Its energy hasn't been tested against measurement."], "values": {"unscreened_plasma_energy_of_free_electrons_eV": 4.84, "least_unscreened_plasma_energy_over_polarisations_eV": 3.56, "polarisation_of_plasmon_and_onset": "across c", "lowest_plasmon_eV": 11.48, "interband_onset_eV": null, "reflectance_percent": {"450 nm": 52, "550 nm": 52, "633 nm": 57, "650 nm": 55}, "permittivity_at_633_nm": {"ε1": -3.7, "ε2": 17}, "dip_in_reflectance": {"wavelength_nm": 700, "reflectance_percent": 48}, "interband_ε2": {"0.5 eV": 83, "0.75 eV": 31, "1 eV": 27, "1.25 eV": 17, "1.5 eV": 9.1, "2 eV": 15, "3 eV": 15, "5 eV": 3.2}, "plasmonic_quality_−ε1/ε2_at_633_nm": 0.22, "colour_CIELAB": {"L*": 78, "a*": 2, "b*": 1, "C*": 3}, "sunlight_absorbed_by_an_opaque_piece_percent": 36, "daylight_through_a_10_nm_film_percent": 30, "width_of_hyperbolic_range_eV": 0.0, "absorption_of_a_small_sphere_in_water_um2_per_um3": {"400 to 700 nm": 18, "700 to 1350 nm": 7.4}, "mean_interband_ε2_from_800_to_2500_nm": 28}, "structure": {"cell": {"a": 4.528, "c": 11.936}, "sites": [["Sr", "2g", 0, 0.5, 0.2483], ["Mg", "1a", 0, 0, 0], ["Mg", "1b", 0.5, 0.5, 0], ["Mg", "2g", 0, 0.5, 0.6375], ["Ga", "1c", 0.5, 0.5, 0.5], ["Ga", "2g", 0, 0.5, 0.8634], ["Al", "1d", 0, 0, 0.5]], "relaxed_in": "r²SCAN", "starting_structure": "a calculated one from the Alexandria database"}, "ground_state": {"method": "r²SCAN", "program": "dft", "energy_above_hull_meV_per_atom": 84, "magnetic_order": "none"}, "notes_on_the_results": {"notes": ["The free electrons' plasma energy is 4.84 eV (5.4 across c and 3.6 along c). The plasmon is given for light polarised across c, where the crystal conducts best. With the transitions between bands, the lowest plasmon lies at 11.48 eV, where that polarisation's ε₁ rises through zero and ε₂, with the free electrons' part, is 0.17.", "Up to 8 eV, the mean ε₂ of the transitions between bands has a local peak of 17 at 1.9 eV. For light polarised across c, the ε₂ of the transitions between bands is already over 1 at 0.3 eV, the lowest energy that is looked at, so no onset is given. A clear window, in which it stays under 1 just above the plasmon, is looked for only where the plasmon lies under 5 eV.", "At 633 nm, by axis, ε is −7.1 + 16i across c and 3.2 + 19i along c. Depending on the polarisation, it reflects 60% across c and 50% along c, a contrast of 10 points.", "Between 0.5 and 5 eV, a small sphere of it in water absorbs with its most prominent peak at 1.67 eV, where its cross-section for each volume is 16 μm² per μm³ and ε is −5.6 + 9.9i for the polarisation that absorbs most. By 5 eV that cross-section has risen further, to 159. The sphere's plasmon needs ε₁ near −3.5 and a small ε₂.", "From 1.57 eV to 2.23 eV, ε₁ is negative for one polarisation and positive for another, and that is the widest of several such stretches. But to count as hyperbolic it has to be larger in size than ε₂ in both, and no such range is 0.05 eV wide. Within that stretch it comes nearest at 1.72 eV, where ε is −3.5 + 11i across c and 3.8 + 13i along c."]}, "run_times": {"this_property": ["r²SCAN single point with independent-particle optics (10 atoms, 256 k-points, 128-point k-mesh for the optics, 132 bands, k·p interpolation between the k-points): 2.1 min on 4 vCPUs (AMD EPYC)."]}}